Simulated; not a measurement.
{"formula": "Ga5Al3", "space_group": "C2/m", "property": "plasma frequency and Fermi velocity", "method": {"name": "r²SCAN", "program": "The DFT code and BoltzTraP2 26.3.1", "known_error": "In our tests on 28 metals, its plasma frequencies missed the measured ones by 13% in the median and were mostly too high, most of all in the magnets Fe and FeSn, at 1.7 and 2.6 times the measured."}, "notes": ["BoltzTraP2 interpolated the bands from 12922 irreducible k-points. The sums over the Fermi surface are at 300 K, without spin–orbit coupling. The plasma frequency is Drude's, unscreened. All electrons are taken to have one mean free path λ, which isn't calculated. Correlations that make electrons heavier are left out."], "structure": {"cell": {"a": 8.904, "b": 4.14, "c": 8.241, "beta": 117.44}, "sites": [["Ga", "2a", 0, 0, 0], ["Ga", "4i", 0.2476, 0, 0.8706], ["Ga", "4i", 0.2522, 0, 0.3795], ["Al", "2c", 0, 0, 0.5], ["Al", "4i", 0.4984, 0, 0.2489]], "relaxed_in": "r²SCAN", "starting_structure": "a calculated one from the Alexandria database"}, "values": {"plasma_frequency_eV": 11.18, "rms_fermi_velocity_1e5_m_per_s": 14.9, "resistivity_times_mean_free_path_1e-16_ohm_m2": 6.15, "lowest_plasma_frequency_eV": 10.66, "highest_plasma_frequency_eV": 11.54, "resistivity_times_mean_free_path_along_best_axis_1e-16_ohm_m2": 5.87, "resistivity_times_mean_free_path_along_worst_axis_1e-16_ohm_m2": 6.61}, "ground_state": {"method": "r²SCAN", "program": "dft", "energy_above_hull_meV_per_atom": 112, "magnetic_order": "none"}, "notes_on_the_results": {"notes": ["The plasma frequency is 11.54 eV at 13° from c, 11.33 along b and 10.66 at 13° from the normal to the bc plane, with a root mean square of 11.18. On their own k-mesh, these sums have 0.36 states per eV and atom at the Fermi level.", "The resistivity times λ is 5.87 × 10⁻¹⁶ Ω m² at 15° from c, 6.02 along b and 6.61 at 15° from the normal to the bc plane, with a harmonic mean of 6.15.", "The remaining notes are on the crystal's structure and ground state.", "The crystal's relaxation began in space group P-1 with 8 atoms in the primitive cell, and ended within 0.03 Å of the higher symmetry of space group C2/m."]}, "run_times": {"this_property": ["r²SCAN single point with band energies, 16 runs (8 atoms, 360 k-points): from 10 s (bands at 320 k-points) to 42 s (bands at 2,154 k-points) on 16 vCPUs (AMD EPYC), summing to 6.0 min.", "BoltzTraP2, band interpolation and Boltzmann transport, 3 runs (8 atoms): from 15 s (8 bands, 309 irreducible k-points) to 35 s (9 bands, 2,300 irreducible k-points) on 4 vCPUs (AMD EPYC), summing to 66 s.", "BoltzTraP2, band interpolation and Boltzmann transport, 2 runs (8 atoms, 9 bands): 97 s (6,278 irreducible k-points) and 7.9 min (12,922 irreducible k-points) on 32 vCPUs.", "Together these used 6.7 vCPU-hours."]}}